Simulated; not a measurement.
{"material": "A free film of rutile (P4₂/mnm) TiO2 with (100) faces, 6 layers of cations thick, at +2% biaxial strain, bare", "series": ["A free film of rutile (P4₂/mnm) TiO2 with (100) faces, 6 layers of cations thick, bare. What changes is the strain.", "A free film of a compound in the phase rutile (P4₂/mnm) with (100) faces, 6 layers of cations thick, at +2% biaxial strain, bare. What changes is the compound."], "method": "Plane-wave PAW DFT in VASP 6.6.1, with static nuclei and a 600 eV cutoff, on a neutral periodic film of Ti6O12 with 14 Å of vacuum and a dipole correction. It was cut from the crystal's r²SCAN+rVV10 structure (indexed on a cell of 4.584, 4.584 and 2.951 Å at 90.0°, 90.0° and 90.0°), with a face of 3.010 × 4.676 Å at 90.0°. Energies are on a 3×2 k-mesh that is shifted off Γ. Levels are on a 4×4 one with Γ, which can miss a band's edge, and so are HSE06's energies, as differences from r²SCAN+rVV10's. One-shot HSE06 is HSE06's energy and levels on r²SCAN+rVV10's orbitals, without self-consistency. There is no vibrational energy, substrate or electrode. The learned potential PET-MAD, with an electrostatic term of ours, relaxed 129 arrangements of a face on 1 cut between the layers of cations, with the inside held, and then 10 whole films. With its steps, r²SCAN+rVV10 relaxed 1 structure. No larger cell was searched, and no other phase unless the film fell into it. Every atom was free, with no symmetry. The other functionals' values are single points on that structure and on its crystal's. By our own marks, a film keeps its phase if at most a twentieth of its middle layers' bonds break, as few are new, and as vectors they lie within 0.35 Å of the crystal's on average. A bond that moves by over 1.2 Å counts as broken.", "known_errors": ["r²SCAN+rVV10's bare surface energies, as means over Wulff shapes, against 17 measured on oxides, nearly all by calorimetry on powders: 28% off on average (our mark is 25%), and 7 are too large in size; the changes between them are 79% off (mark 50%), and 37 of 49 go the right way. This missed our marks. The measurements disagree too: monoclinic ZrO2 has 3.45 J/m² by its heat of solution (Radha et al., 2009), and 1.93 by that of adsorbing water (Drazin and Castro, 2015).", "r²SCAN+rVV10's shifts of the outer atoms, against 18 from diffraction on TiO2, Al2O3, MgO and ZnO: 64% off on average (our mark is 40%), and 12 are too large in size; 16 of 18 have the right sign. This missed our marks.", "The crystals' ionisation energies in HSE06, one-shot or self-consistent, against 9 from photoemission on oxides and GaN: 7% off on average (our mark is 10%), and 3 are too large in size; the changes between them are 71% off (mark 50%), and 24 of 27 go the right way. This missed our marks.", "A search with twice the effort, from another seed, found a lower form, by over 0.02 J/m², in 0 of 40 bare films that keep their phase. The largest gain was 0.00 J/m², or 0% of their mean surface energy.", "The records give the forms so found, but a film with no such start may have missed as much.", "In PBEsol, Quantum ESPRESSO's energies for each area differ from VASP's by 1.1% on average, in 82 of our bare films.", "On average over the 83 of our bare TiO2 films that had both, one-shot HSE06 differs from self-consistent HSE06 by 1.2% in the energy for each area, -0.04 eV (-0.4%) in the ionisation energy and +0.40 eV (+10.1%) in the gap.", "All these functionals put the anatase, brookite and α-PbO₂-type crystals under rutile, but calorimetry has the first two 27 and 7 meV per cation over it (Ranade et al., 2002), so comparisons of TiO2's phases are biased against rutile."], "thickness_at_the_crystal's_density_nm": 1.34, "r²SCAN+rVV10_phase": "Of the 18 bonds that its middle has as cut, it has broken 0, and it has made 0 new. As vectors they lie 0.12 Å from the crystal's. The coordination there is 5.7. So it keeps its phase.", "energies": {"about": "The film's energy over that of its crystal under the same strain, for the area of its two faces, so it's their mean.", "surface_energy_J_per_m2": {"r²SCAN+rVV10": 1.108, "r²SCAN": 0.864, "PBEsol": 0.757, "LDA": 1.011, "one-shot HSE06": 0.687, "HSE06": 0.701, "spread_as_percent_of_the_main_value": 38}, "the_compound's_usual_phase": "rutile (P4₂/mnm)", "the_film's_energy_over_that_phase's_crystal_meV_per_cation": {"r²SCAN+rVV10": 351.4, "r²SCAN": 276.6, "PBEsol": 252.5, "LDA": 347.0, "one-shot HSE06": 236.2, "HSE06": 239.6}, "its_own_crystal's_part_of_that_meV_per_cation": {"r²SCAN+rVV10": 27.0, "r²SCAN": 23.7, "PBEsol": 30.9, "LDA": 51.0, "one-shot HSE06": 35.1, "HSE06": 34.4}}, "r²SCAN+rVV10_stress": {"about": "The film's stress beyond its crystal's, as the mean of its two faces. It's positive where a face would shrink, and x is along the cell's first axis.", "surface_stress_N_per_m": {"xx": 1.16, "yy": -2.42, "xy": 0.04}, "the_crystal's_own_GPa": {"xx": 9.31, "yy": 4.54, "xy": -0.14}}, "levels_eV": {"the_top's_vacuum_over_the_bottom's": {"r²SCAN+rVV10": 0.0, "r²SCAN": 0.0, "PBEsol": 0.0, "LDA": 0.0, "HSE06": 0.0}, "about_the_edges": "Against the vacuum beside each face. The film's own edges are its last filled and first empty levels, wherever in the film they lie. The crystal's edges are those of the bulk, placed by the mean potential at the middle layers' cations, so they leave out surface states and confinement.", "the_film's_own_edges": {"r²SCAN+rVV10": {"top": {"ionisation_energy": 7.81, "electron_affinity": 5.24}, "bottom": {"ionisation_energy": 7.81, "electron_affinity": 5.24}, "gap": 2.58}, "one-shot HSE06": {"top": {"ionisation_energy": 8.51, "electron_affinity": 4.32}, "bottom": {"ionisation_energy": 8.51, "electron_affinity": 4.32}, "gap": 4.19}, "HSE06": {"top": {"ionisation_energy": 8.57, "electron_affinity": 4.8}, "bottom": {"ionisation_energy": 8.57, "electron_affinity": 4.8}, "gap": 3.77}}, "the_crystal's_edges": {"r²SCAN+rVV10": {"top": {"ionisation_energy": 7.62, "electron_affinity": 5.43}, "bottom": {"ionisation_energy": 7.62, "electron_affinity": 5.43}, "gap": 2.19}, "one-shot HSE06": {"top": {"ionisation_energy": 8.3, "electron_affinity": 4.55}, "bottom": {"ionisation_energy": 8.3, "electron_affinity": 4.55}, "gap": 3.75}, "HSE06": {"top": {"ionisation_energy": 8.36, "electron_affinity": 5.03}, "bottom": {"ionisation_energy": 8.36, "electron_affinity": 5.03}, "gap": 3.34}}}, "r²SCAN+rVV10_structure": {"about": "Coordinations are Hoppe's effective ones, with their weighted bond lengths. An anion's charge is Bader's, with its hydrogens'. A face's anions are those down to 1.2 Å under its outer layer of cations.", "space_group_within_0.05_A": "Pmn2_1", "its_cut_leaves_two_like_faces": true, "the_crystal": {"coordination": 6.0, "bond_A": 1.967, "bader_charge_e": 2.37, "anions": ["4 O on 3 cations at 1.97 Å, -1.18 e"]}, "layers_of_cations_from_the_top": {"coordination": [4.3, 5.6, 5.7, 5.7, 5.6, 4.3], "bond_A": [1.884, 1.944, 1.957, 1.957, 1.944, 1.884], "bader_charge_e": [2.27, 2.35, 2.36, 2.36, 2.35, 2.27]}, "spacings_between_them_A": [2.21, 2.28, 2.224, 2.28, 2.21], "their_changes_from_the_crystal's_percent": [-1.1, 2.0, -0.5, 2.0, -1.1], "each_face's_anions_and_any_foreign_ones_inside": {"top": ["1 O on 2 cations at 1.84 Å, -1.07 e", "1 O on 3 cations at 2.00 Å, -1.19 e"], "bottom": ["1 O on 2 cations at 1.84 Å, -1.07 e", "1 O on 3 cations at 2.00 Å, -1.19 e"]}, "cell_A": [[3.01, 0.0, 0.0], [0.0, 4.676, 0.0], [0.0, 0.0, 27.1]], "fractional_positions": {"O": "0.9947 0.3767 0.7421; 0.9949 0.7303 0.6764; 0.4947 0.2092 0.6580; 0.4948 0.8248 0.5917; 0.9949 0.3277 0.5748; 0.9952 0.7029 0.5080; 0.4952 0.2029 0.4920; 0.4946 0.8276 0.4252; 0.9945 0.3247 0.4083; 0.9943 0.7092 0.3420; 0.4945 0.2302 0.3236; 0.4941 0.8766 0.2579", "Ti": "0.4946 0.4756 0.7067; 0.9947 0.9861 0.6251; 0.4935 0.4894 0.5410; 0.9927 0.9893 0.4590; 0.4941 0.4861 0.3749; 0.9940 0.9755 0.2933"}}, "run_times": ["a crystal's r²SCAN+rVV10 relaxation in VASP, with steps from PET-MAD, 3 runs (6 atoms): 218 to 426 s each on 8 vCPUs (AMD EPYC, Intel Xeon).", "a search of the faces with the learned potential PET-MAD, 2 runs (18 atoms): 118 to 186 s each on 16 vCPUs (AMD EPYC).", "a film's r²SCAN+rVV10 relaxation in VASP, with steps from PET-MAD (18 atoms): 582 s on 8 vCPUs (Intel Xeon).", "a film's single points in VASP, in r²SCAN+rVV10, r²SCAN, PBEsol and the LDA, with Bader's charges by critic2 (18 atoms): 412 s on 8 vCPUs (Intel Xeon).", "a film's one-shot HSE06 single point in VASP, after one in r²SCAN+rVV10 (18 atoms): 290 s on 16 vCPUs (AMD EPYC).", "a film's HSE06 single point in VASP, after one in r²SCAN+rVV10 (18 atoms): 3,700 s on 32 vCPUs (Intel Xeon).", "a crystal's single points in VASP, in r²SCAN+rVV10, r²SCAN, PBEsol and the LDA, with Bader's charges by critic2, 3 runs (6 atoms): 78 to 170 s each on 8 vCPUs (AMD EPYC, Intel Xeon).", "a crystal's one-shot HSE06 single point in VASP, after one in r²SCAN+rVV10, 3 runs (6 atoms): 177 to 351 s each on 8 vCPUs (AMD EPYC).", "a crystal's HSE06 single point in VASP, after one in r²SCAN+rVV10, 2 runs (6 atoms): 1,081 to 1,736 s each on 16 vCPUs (AMD EPYC).", "a crystal's HSE06 single point in VASP, after one in r²SCAN+rVV10 (6 atoms): 2,179 s on 32 vCPUs (AMD EPYC).", "a crystal's r²SCAN+rVV10 relaxation in VASP, with steps from PET-MAD, 2 runs (12 to 24 atoms): 394 to 976 s each on 16 vCPUs (AMD EPYC, Intel Xeon)."]}